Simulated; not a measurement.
{"formula": "Li2NbF6", "space_group": "P-31m", "property": "infrared spectrum", "method": {"name": "r²SCAN, from the harmonic vibrations at Γ and the Born charges, with those charges from Berry phases, and with the electronic permittivity in HSE06", "program": "dft", "known_error": "In our tests of r²SCAN on 200 measured infrared and Raman lines of 41 crystals, half of the frequencies were within 1.6% and nine in ten within 7%, soft ones worst, but no intensity was compared with a measurement; none of those tests was on a magnet."}, "notes": ["In our tests HSE06's electronic permittivity was 5% below the measured one in MnO, and 7 to 25% below PBEsol+U's in four oxides.", "By symmetry, the optical modes are 2A1g + 4Eg, seen in Raman spectra alone; 3A2u + 4Eu, seen in infrared spectra alone; and A1u + 2A2g, seen in neither.", "Only a few kinds of bond are examined in naming a mode's motion, so it may also stretch others.", "The magnetic order has less symmetry than the atoms, and the modes are averaged over its domains, so any splitting that it causes is left out.", "The lines are at their harmonic, transverse frequencies. Stability away from Γ wasn't calculated. Intensities are areas, averaged over directions and for a mole of the formula as it's written. A relative one has the largest as 100, and is null where symmetry forbids the line. Brackets give the direction of the field that is absorbed. Only the main shares of the kinetic energy are given.", "The remaining notes are on the crystal's structure and ground state.", "r²SCAN can choose the wrong magnetic order, or give one to a crystal that really has none."], "caution": "The crystal's structure or ground state is in some doubt; see the notes after the results.", "structure": {"cell": {"a": 4.914, "c": 4.628}, "sites": [["Li", "2c", "1/3", "2/3", 0], ["Nb", "1b", 0, 0, 0.5], ["F", "6k", 0.3251, 0, 0.2429]], "relaxed_in": "r²SCAN", "starting_structure": "a measured one from the Crystallography Open Database"}, "values": {"infrared_active_lines": 7, "strongest_line_cm-1": 324, "its_intensity_km_per_mol": 1142, "total_intensity_km_per_mol": 3435, "highest_polar_longitudinal_frequency_cm-1": 661, "lines": [{"frequency_cm-1": 166, "symmetry": "Eg", "relative_intensity": null, "raman_active": true, "kinetic_energy": "F 99%", "motion": "turns NbF₆ groups"}, {"frequency_cm-1": 193, "symmetry": "Eu (⊥ c)", "relative_intensity": 16, "raman_active": false, "kinetic_energy": "F 80%, Nb 20%", "motion": "bends NbF₆ groups"}, {"frequency_cm-1": 199, "symmetry": "A2g", "relative_intensity": null, "raman_active": false, "kinetic_energy": "F 84%, Li 16%", "motion": "turns NbF₆ groups"}, {"frequency_cm-1": 201, "symmetry": "A2u (∥ c)", "relative_intensity": 16, "raman_active": false, "kinetic_energy": "F 72%, Nb 26%", "motion": "bends NbF₆ groups"}, {"frequency_cm-1": 216, "symmetry": "Eg", "relative_intensity": null, "raman_active": true, "kinetic_energy": "F 100%", "motion": "bends NbF₆ groups"}, {"frequency_cm-1": 259, "symmetry": "Eu (⊥ c)", "relative_intensity": 0, "raman_active": false, "kinetic_energy": "F 85%", "motion": "bends NbF₆ groups"}, {"frequency_cm-1": 282, "symmetry": "A1u", "relative_intensity": null, "raman_active": false, "kinetic_energy": "F 100%", "motion": "bends NbF₆ groups"}, {"frequency_cm-1": 285, "symmetry": "A2g", "relative_intensity": null, "raman_active": false, "kinetic_energy": "Li 84%, F 16%"}, {"frequency_cm-1": 297, "symmetry": "A1g", "relative_intensity": null, "raman_active": true, "kinetic_energy": "F 100%", "motion": "bends NbF₆ groups"}, {"frequency_cm-1": 324, "symmetry": "Eu (⊥ c)", "relative_intensity": 100, "raman_active": false, "kinetic_energy": "Li 88%"}, {"frequency_cm-1": 340, "symmetry": "Eg", "relative_intensity": null, "raman_active": true, "kinetic_energy": "F 58%, Li 42%"}, {"frequency_cm-1": 340, "symmetry": "A2u (∥ c)", "relative_intensity": 71, "raman_active": false, "kinetic_energy": "Li 80%, F 20%"}, {"frequency_cm-1": 441, "symmetry": "Eg", "relative_intensity": null, "raman_active": true, "kinetic_energy": "Li 57%, F 43%"}, {"frequency_cm-1": 469, "symmetry": "Eu (⊥ c)", "relative_intensity": 77, "raman_active": false, "kinetic_energy": "F 71%, Nb 27%", "motion": "stretches Nb–F antisymmetrically"}, {"frequency_cm-1": 518, "symmetry": "A2u (∥ c)", "relative_intensity": 22, "raman_active": false, "kinetic_energy": "F 57%, Nb 31%", "motion": "stretches Nb–F antisymmetrically"}, {"frequency_cm-1": 595, "symmetry": "A1g", "relative_intensity": null, "raman_active": true, "kinetic_energy": "F 100%", "motion": "stretches Nb–F symmetrically"}]}, "ground_state": {"method": "r²SCAN", "program": "dft", "energy_above_hull_meV_per_atom": 2, "magnetic_order": "antiferromagnetic", "kind_of_order_is_decided_in_this_method": false}, "notes_on_the_results": {"notes": ["The Born charges, as means over directions and each element's atoms, are 1.22 for Li, 4.42 for Nb and −1.14 for F. A line's dipole needn't follow from the mean Born charges, since their principal values run from −2.02 to −0.70 for F.", "The remaining notes are on the crystal's structure and ground state.", "The magnetic order is undecided, since the lowest states are too close to rank with confidence.", "In its magnetic order, a distortion strains the crystal by up to 1.5% and shifts atoms by up to 0.02 Å, which is averaged out in the structure that is given.", "Without a U, the gap in r²SCAN of a compound with moments on an open d shell can be several times too narrow."]}, "run_times": {"this_property": ["r²SCAN finite-difference Γ-point phonons with their ground state (36 atoms, 120 k-points, spin-polarised): 29 min on 16 vCPUs (AMD EPYC).", "r²SCAN single point with Berry-phase polarisation, 31 runs (36 atoms, 6×6×6 k-mesh, spin-polarised): 32 s to 2.9 min each on 16 vCPUs (AMD EPYC), summing to 69 min.", "HSE06 single point (36 atoms, 36 k-points, spin-polarised): 98 s on 16 vCPUs (AMD EPYC).", "HSE06 DFPT permittivity and Born charges with their ground state (36 atoms, 36 k-points, further k-points of its own for the field's response, spin-polarised): 14 min on 32 vCPUs (AMD EPYC).", "Together these used 34 vCPU-hours."]}}